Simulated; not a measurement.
{"formula": "LaSiBi", "space_group": "Cmcm", "property": "Bader charges", "method": {"name": "r²SCAN+rVV10, with Bader's analysis of the density", "program": "our DFT code", "known_error": "In our tests on over 100 crystals, our DFT code's and VASP's mean charges of an element differed by 0.01 e in the median, and by about 0.3 e at most, in perchlorates, where our DFT code's match a calculation with all the electrons."}, "notes": ["A Bader charge is not an oxidation state: in a salt it's usually smaller, and in an alloy it also counts how the atoms share the space.", "Our own script averages the atoms' charges, and gives any maximum of the density on a bond between two like atoms of a non-metal or metalloid to those atoms.", "Electrons between the atoms, as in an electride, count as an atom's unless the density has a maximum there.", "The values leave out spin–orbit coupling."], "values": {"mean_charges_e": {"La": 1.43, "Si": -0.73, "Bi": -0.7}, "mean_basin_volumes_Å3": {"La": 23.6, "Si": 22.1, "Bi": 37.7}}, "structure": {"cell": {"a": 4.372, "b": 17.617, "c": 4.331}, "sites": [["La", "4c", 0, 0.1, 0.25], ["Si", "4c", 0, 0.4697, 0.25], ["Bi", "4c", 0, 0.3181, 0.25]], "relaxed_in": "r²SCAN+rVV10", "starting_structure": "a calculated one from the Alexandria database"}, "ground_state": {"method": "r²SCAN+rVV10", "program": "our DFT code", "energy_above_hull_meV_per_atom": 132, "magnetic_order": "none"}, "run_times": {"this_property": ["Our DFT code, r²SCAN+rVV10 single point with Bader charges (6 atoms, 512 k-points): 26 s on 4 vCPUs (AMD EPYC)."]}}